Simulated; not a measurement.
{"fragment": "CH2OH", "formula": "CH3O", "covered_by": "Cl*, 6 in the cell, or 5.3 a nm²", "face": "Mo(110)", "about": "Part of a network of reactions for the thermal atomic layer deposition of Mo on itself. The slab was cut from the crystal at rev-vdW-DF2's lattice (a = 3.149 Å), and is 6.7 Å thick, with its lowest 50% of atoms held. In rev-vdW-DF2's tests of this slab with Cl, CO and an adatom, a finer k-mesh than the energies' moved an energy of adsorption by up to 0.03 eV (1.5%), a wider cell (where the site was the same) by 0.02 eV (0.8%), and more held layers by 0.02 eV (0.9%), where the percentages are of those energies' mean size. ", "method": "Plane-wave PAW DFT in our DFT code. rev-vdW-DF2 made the structures and vibrations, from starts that learned potentials proposed, and r²SCAN+rVV10, optB88-vdW and RPBE are single points on those structures. optB88-vdW is close kin to rev-vdW-DF2, so their agreement shows little. RPBE has no dispersion, so it binds large fragments too weakly, to the slab and to each other. A star marks what is adsorbed. Energies are electronic, with no zero-point energy unless they say so. PET-MAD ran with D3 dispersion. The slab is Mo64, with its lowest 32 atoms held, in a cell of 1.12 nm² by 22.5 Å, with a dipole correction. Its k-mesh is 2×2 shifted for structures and 3×3 for energies, which are extrapolated from a Gaussian smearing of 0.2 eV. Each energy had a search for lower electronic states. rev-vdW-DF2's also tested for a magnet, and the other methods have spin only where it found one. In a bond or a structure the slab's atoms are marked (s) and the layer's (l), and z is from the slab's highest atom under the layer alone. Atoms count as bonded within 1.22 times the sum of their covalent radii plus 0.1 Å, and hollows of different stacking aren't told apart. Wavenumbers are with the slab held still, so by the reduced mass the stretch of a bond to one of its atoms is too low, by up to about half where that atom is much the lighter. The layer is held still too, so the stretch of a heavy atom's bond to one of its light atoms can be several times too low. The layer's copies are spectators, and whatever the equation names is added to them. Every structure has that same count, which stay whole on the slab but are arranged anew, and its energy is taken against the layer alone, as its own search arranged it, which needn't be the lowest way. What is added can squeeze the spectators into the rest of a small cell, which can cost more than on a wide face at this coverage. Only a metal atom that is added, bare or in a complex, may bond to spectators, and not if one of its ligands is their like. Any other bond to one counts as another species, and so as another step. Whether such a layer would form, or last at a process's temperature, isn't tested here.", "the_layer_alone_in_rev-vdW-DF2": {"copies_by_their_bonds": {"Cl to 3 Mo": 6}}, "known_errors": ["Against 9 binding energies of H, O and small molecules on Ru, Rh and Ir, derived from measurements, the mean absolute error was 0.33 eV (29% of the mean size) in rev-vdW-DF2, 0.49 (43%) in r²SCAN+rVV10, 0.33 (29%) in optB88-vdW and 0.29 (25%) in RPBE. In rev-vdW-DF2, all of them were too strong. RPBE's error is mostly that of NH₃ and two alkanes, which it binds too weakly or not at all. In rev-vdW-DF2, 7 differences between them of over 0.2 eV (0.61 on average) were 25% off, and 100% had the right sign. So rev-vdW-DF2 missed our pass mark (0.2 eV and 25%, with differences under 50% off and 85% right in sign). Trends between faces are barely tested. No measured case had a halogen, a precursor or a large ligand, or was on Mo or a compound.", "That check is of clean faces. Among spectators only two values were checked, water's binding among O on Ru and CO's barrier to burning among O on Rh (with 0.44 of a layer, against the measured 0.5), and the mean absolute error was 0.18 eV (20% of the mean size) in rev-vdW-DF2, 0.33 (37%) in r²SCAN+rVV10, 0.18 (21%) in optB88-vdW and 0.27 (30%) in RPBE. These are too few for a pass.", "A lower arrangement may exist. A fragment that is no step's reactant has seldom had such a start.", "Of 161 random states and tops on covered faces, a search twice as long from another seed found one lower by over 0.1 eV for 29 (18%), by 1.12 eV at most, and only a higher one for 25. It found one for 1 of the 2 that had none.", "In 14 random cases with no spin in the narrower cells, VASP's r²SCAN+rVV10 gave the saddles' heights over their two ends within 0.008 eV of this program's on average (1.0% of their mean size), and 0.04 eV at worst."], "search": "The learned potential PET-MAD relaxed 72 starts, and then 32 changes to the lowest. Some were set aside, as it bonded to a spectator (1 start); it broke up (1 start). Another learned potential relaxed the lowest again. DFT relaxed 5 of the proposed structures.", "reaction": "CH4(g) + H2O(g) → CH2OH* + 1.5 H2(g)", "its_energy_eV": {"covered": {"rev-vdW-DF2": 1.1, "r²SCAN+rVV10": 1.17, "optB88-vdW": 1.05, "RPBE": 2.0, "range": "0.95 eV, 71% of their mean size (0.12 eV without RPBE)", "signs": "agree"}, "clean": {"rev-vdW-DF2": 0.48, "r²SCAN+rVV10": 0.46, "optB88-vdW": 0.48, "RPBE": 1.33}}, "rise_from_the_clean_face_eV": {"rev-vdW-DF2": 0.62, "r²SCAN+rVV10": 0.71, "optB88-vdW": 0.57, "RPBE": 0.67, "range": "0.14 eV, 22% of their mean size (0.14 eV without RPBE)", "signs": "agree"}, "in_rev-vdW-DF2": {"bonded": "C to 2 Mo; O to 1 Mo", "bonded_on_the_clean_face": "C to 2 Mo; O to 1 Mo", "bonds_to_the_slab_Å": {"C1–Mo(s)": [2.26, 2.51], "O4–Mo(s)": [2.23]}, "own_bonds_Å": {"C1–H2": 1.11, "C1–H3": 1.11, "C1–O4": 1.5, "O4–H5": 0.98}, "bader_charge_e": -0.45, "bader_charges_e": {"C1": -0.05, "H2": 0.04, "H3": 0.04, "O4": -1.05, "H5": 0.57}, "work_function_eV": {"the_layer_alone": 4.61, "with_it": 4.33}, "wavenumbers_cm-1": "118 153 229 305 326 385 502 765 1042 1155 1224 1323 2872 2921 3542", "to_the_nearest_spectators_Å": ["H3–Cl(l) 2.67", "H5–Cl(l) 2.93", "H2–Cl(l) 3.30"], "structure_Å": "C1 0.00 0.00 1.83; H2 0.79 -0.53 2.39; H3 -0.95 -0.29 2.32; O4 0.13 1.47 2.11; H5 1.03 1.64 2.47; Mo(s) -1.67 -0.51 0.02; Mo(s) 0.96 -0.53 -0.15; Mo(s) 0.08 2.10 -0.02; Cl(l) -3.38 -1.29 1.89; Cl(l) 3.88 1.31 1.88; Cl(l) 3.55 -2.27 1.89"}, "run_times": ["a search for a fragment's layers with the learned potential PET-MAD (80 atoms): 1,005 s on 16 vCPUs (AMD EPYC).", "anneals by molecular dynamics, and relaxations with a learned potential, and not DFT (70 atoms): 75 s on one shared H100.", "relaxations with a learned potential, and not DFT, 2 runs (70 to 75 atoms): 1 s each on one shared H100.", "rev-vdW-DF2 relaxation of a slab in our DFT code, 10 runs (70 to 75 atoms): 36 to 265 s each on 16 vCPUs (AMD EPYC, Intel Xeon).", "rev-vdW-DF2 single point on a slab in our DFT code, with a search for lower electronic states, 3 runs (70 to 75 atoms): 20 to 277 s each on 16 vCPUs (AMD EPYC).", "a search for a fragment's poses with the learned potential PET-MAD (69 atoms): 102 s on 16 vCPUs (AMD EPYC).", "a search for a fragment's poses among spectators with the learned potential PET-MAD (75 atoms): 241 s on 16 vCPUs (AMD EPYC).", "r²SCAN+rVV10 single point on a slab in our DFT code, with a search for lower electronic states, 2 runs (70 to 75 atoms): 107 to 170 s each on 16 vCPUs (AMD EPYC).", "optB88-vdW single point on a slab in our DFT code, with a search for lower electronic states, 2 runs (70 to 75 atoms): 40 to 119 s each on 16 vCPUs (AMD EPYC, Intel Xeon).", "RPBE single point on a slab in our DFT code, with a search for lower electronic states, 2 runs (70 to 75 atoms): 29 to 53 s each on 16 vCPUs (AMD EPYC, Intel Xeon).", "rev-vdW-DF2 force constants of an adsorbate by finite differences in our DFT code (75 atoms): 1,390 s on 16 vCPUs (Intel Xeon)."]}